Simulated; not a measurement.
{"formula": "LaCu2Sb2O4Se2", "space_group": "I4/mmm", "property": "Bader charges", "method": {"name": "r²SCAN+rVV10, with Bader's analysis of the density", "program": "our DFT code", "known_error": "In our tests on over 100 crystals, our DFT code's and VASP's mean charges of an element differed by 0.01 e in the median, and by about 0.3 e at most, in perchlorates, where our DFT code's match a calculation with all the electrons."}, "notes": ["A Bader charge is not an oxidation state: in a salt it's usually smaller, and in an alloy it also counts how the atoms share the space.", "Our own script averages the atoms' charges, and gives any maximum of the density on a bond between two like atoms of a non-metal or metalloid to those atoms.", "Electrons between the atoms, as in an electride, count as an atom's unless the density has a maximum there.", "The values leave out spin–orbit coupling."], "values": {"mean_charges_e": {"La": 2.15, "Cu": 0.43, "Sb": 1.86, "O": -1.33, "Se": -0.71}, "mean_basin_volumes_Å3": {"La": 17.2, "Cu": 12.7, "Sb": 18.4, "O": 13.1, "Se": 25.3}}, "structure": {"cell": {"a": 3.844, "c": 24.714}, "sites": [["La", "2a", 0, 0, 0], ["Cu", "4d", 0, 0.5, 0.25], ["Sb", "4e", 0, 0, 0.3963], ["O", "8g", 0, 0.5, 0.0629], ["Se", "4e", 0, 0, 0.1891]], "relaxed_in": "r²SCAN+rVV10", "starting_structure": "a calculated one from the Open Quantum Materials Database"}, "ground_state": {"method": "r²SCAN+rVV10", "program": "our DFT code", "energy_above_hull_meV_per_atom": 40, "magnetic_order": "none"}, "run_times": {"this_property": ["Our DFT code, r²SCAN+rVV10 single point with Bader charges (11 atoms, 484 k-points): 29 s on 4 vCPUs (AMD EPYC)."]}}